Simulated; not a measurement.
{"formula": "NiPdSb6", "space_group": "C2/m", "property": "orbital make-up of the electronic states", "method": {"name": "r²SCAN+rVV10, with Löwdin's projections of the states", "program": "our DFT code", "known_error": "In our tests on 61 crystals, our DFT code and VASP agreed within 0.05 eV on a centre and 1 point on a share nine times in ten, but another choice of orbitals often changes a share by 10 to 60% of itself, and typically moves a centre by 0.1 eV, or by 0.3 for an early metal's d and 0.7 for a metal's p."}, "notes": ["Our DFT code projects the states on free atoms' orbitals, made orthogonal by Löwdin's method, and our own script averages over energy, so counts and shares are approximate.", "A shell's centre is the mean energy of the middle 80% of its filled states, over all its element's atoms, and its marks are the means around their 10% and 90% points. Its count includes its share of the bonds, so a formally empty shell has one too.", "Energies are from the Fermi level, and states are counted down to −12 eV, or −17 for Sb 5s and Sb 5p. A shell may have gaps between its marks, so its centre is a mean and needn't be a level. Weight in a distant band can pull a mark far out, and the centre too.", "Densities of states are of both spins, and are converged to about 5%, except beside narrow peaks and in dips. Those at the Fermi level are averaged over about 0.1 eV, so beside a steep edge they take in its tail.", "The rest of the states lies in shells that aren't named, such as most elements' outer s, or in no orbital, as between the atoms. Most metals' empty p shells aren't projected on, so their neighbours' counts and shares take in part of that weight.", "These states are calculated without spin–orbit coupling, which would split Sb 5p."], "structure": {"cell": {"a": 13.135, "b": 9.296, "c": 9.305, "beta": 134.85}, "sites": [["Ni", "4e", 0.25, 0.25, 0], ["Pd", "4f", 0.25, 0.25, 0.5], ["Sb", "4i", 0.1518, 0, 0.3044], ["Sb", "4i", 0.1601, 0, 0.9954], ["Sb", "8j", 0.0079, 0.3411, 0.6643], ["Sb", "8j", 0.1586, 0.3437, 0.1513]], "relaxed_in": "r²SCAN+rVV10", "starting_structure": "a calculated one from the Alexandria database"}, "values": {"filled_shells": {"Ni 3d": {"electrons_per_atom": 8.9, "centre_eV": -2.66, "lower_mark_eV": -3.9, "upper_mark_eV": -1.6}, "Pd 4d": {"electrons_per_atom": 9.2, "centre_eV": -4.23, "lower_mark_eV": -5.7, "upper_mark_eV": -2.8}, "Sb 5s": {"electrons_per_atom": 1.7, "centre_eV": -9.66, "lower_mark_eV": -12.1, "upper_mark_eV": -4.4}, "Sb 5p": {"electrons_per_atom": 3.2, "centre_eV": -3.6, "lower_mark_eV": -7.7, "upper_mark_eV": -1.3}}, "states_at_the_fermi_level_per_eV_per_atom": 0.58, "mean_states_per_eV_per_atom_in_ranges_from_the_fermi_level": {"−1.5 to 0 eV": 0.31, "−0.3 to 0 eV": 0.4, "0 to 0.3 eV": 0.62, "0 to 1.5 eV": 0.49}, "shares_at_the_fermi_level_percent": {"Sb 5p": 56, "Ni 3d": 17, "Sb 5s": 14, "Pd 4d": 8, "the rest": 5}, "states_at_the_fermi_level_per_eV_per_atom_of_its_element": {"Ni 3d": 0.78, "Pd 4d": 0.4, "Sb 5s": 0.11, "Sb 5p": 0.44}}, "ground_state": {"method": "r²SCAN+rVV10", "program": "our DFT code", "energy_above_hull_meV_per_atom": 30, "magnetic_order": "none"}, "notes_on_the_results": {"notes": ["Within 1.5 eV of the Fermi level the density of states, per eV and atom and averaged over about 0.1 eV, is highest (0.64) at +0.10 eV. Within 1.5 eV of the Fermi level it is lowest (0.024) at −0.80 eV."]}, "run_times": {"this_property": ["Our DFT code, r²SCAN+rVV10 single point with density of states (16 atoms, 6×6×6 k-mesh, 10×10×10 k-mesh for the density of states): 65 s on 16 vCPUs (AMD EPYC)."]}}